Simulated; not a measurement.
{"formula": "NbVMn4", "space_group": "F-43m", "property": "Bader charges", "method": {"name": "r²SCAN, with Bader's analysis of the density", "program": "our DFT code", "known_error": "In our tests on over 100 crystals, our DFT code's and VASP's mean charges of an element differed by 0.01 e in the median, and by about 0.3 e at most, in perchlorates, where our DFT code's match a calculation with all the electrons."}, "notes": ["A Bader charge is not an oxidation state: in a salt it's usually smaller, and in an alloy it also counts how the atoms share the space.", "Our own script averages the atoms' charges, and gives any maximum of the density on a bond between two like atoms of a non-metal or metalloid to those atoms.", "Electrons between the atoms, as in an electride, count as an atom's unless the density has a maximum there.", "The remaining notes are on the crystal's structure and ground state.", "r²SCAN can give a metal moments that are too large, or that the real one lacks, and can choose the wrong order."], "caution": "The crystal's structure or ground state is in some doubt; see the notes after the results.", "structure": {"cell": {"a": 6.918}, "sites": [["Nb", "4a", 0, 0, 0], ["V", "4c", 0.25, 0.25, 0.25], ["Mn", "16e", 0.6239, 0.6239, 0.6239]], "relaxed_in": "r²SCAN", "starting_structure": "a calculated one from the Alexandria database"}, "values": {"mean_charges_e": {"Nb": 0.72, "V": 0.77, "Mn": -0.37}, "mean_basin_volumes_Å3": {"Nb": 15.9, "V": 12.3, "Mn": 13.7}}, "ground_state": {"method": "r²SCAN", "program": "our DFT code", "energy_above_hull_meV_per_atom": 148, "magnetic_order": "antiferromagnetic"}, "notes_on_the_results": {"notes": ["The remaining notes are on the crystal's structure and ground state.", "In its magnetic order, a distortion shifts atoms by up to 0.04 Å, which is averaged out in the structure that is given."]}, "run_times": {"this_property": ["Our DFT code, r²SCAN single point with Bader charges (12 atoms, 500 k-points, spin-polarised): 36 s on 16 vCPUs (Intel Xeon)."]}}